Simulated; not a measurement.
{"formula": "CrPd12Ag3", "space_group": "P4/mmm", "property": "Bader charges", "method": {"name": "r²SCAN, with Bader's analysis of the density", "program": "our DFT code", "known_error": "In our tests on over 100 crystals, our DFT code's and VASP's mean charges of an element differed by 0.01 e in the median, and by about 0.3 e at most, in perchlorates, where our DFT code's match a calculation with all the electrons."}, "notes": ["Sites are numbered by element in the order of the structure's list, and are given only where an element's atoms differ by 0.05 e or more.", "A Bader charge is not an oxidation state: in a salt it's usually smaller, and in an alloy it also counts how the atoms share the space.", "Our own script averages the atoms' charges, and gives any maximum of the density on a bond between two like atoms of a non-metal or metalloid to those atoms.", "Electrons between the atoms, as in an electride, count as an atom's unless the density has a maximum there.", "The remaining notes are on the crystal's structure and ground state.", "r²SCAN puts the magnetic metals Cr, Fe and Co too low in energy beside many of their compounds, so one that has been made can seem unstable, most of all where that element is among its competing phases.", "r²SCAN can give a metal moments that are too large, or that the real one lacks, and can choose the wrong order."], "values": {"mean_charges_e": {"Cr": 1.05, "Pd": -0.13, "Ag": 0.16}, "charges_of_unlike_sites_e": {"Pd1": -0.27, "Pd2": -0.06, "Pd3": -0.07, "Pd4": -0.21, "Pd5": -0.06}, "mean_basin_volumes_Å3": {"Cr": 10.6, "Pd": 15.7, "Ag": 14.9}}, "structure": {"cell": {"a": 3.938, "c": 15.74}, "sites": [["Cr", "1a", 0, 0, 0], ["Pd", "1c", 0.5, 0.5, 0], ["Pd", "1d", 0.5, 0.5, 0.5], ["Pd", "2h", 0.5, 0.5, 0.2471], ["Pd", "4i", 0, 0.5, 0.1199], ["Pd", "4i", 0, 0.5, 0.3738], ["Ag", "1b", 0, 0, 0.5], ["Ag", "2g", 0, 0, 0.2476]], "relaxed_in": "r²SCAN", "starting_structure": "a calculated one from the Alexandria database"}, "ground_state": {"method": "r²SCAN", "program": "our DFT code", "energy_above_hull_meV_per_atom": 11, "magnetic_order": "antiferromagnetic"}, "run_times": {"this_property": ["Our DFT code, r²SCAN single point with Bader charges (32 atoms, 324 k-points, spin-polarised): 4.8 min on 16 vCPUs (Intel Xeon)."]}}